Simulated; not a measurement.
{"property": "hyperfine couplings of a paramagnetic defect, as ESR and ENDOR would see them", "host": "hafnon, HfSiO₄", "formula": "HfSiO4", "defect": "Co on a site of Hf", "symbol": "Co_Hf", "charge": -1, "spin_S": "2", "method": "Every coupling is calculated by DFT, and not measured, in the plane-wave PAW program VASP 6.6.1 (a patched build), with the tensors as in Szász, Hornos, Marsman and Gali (Phys. Rev. B 88, 075202). Each is under its method's name: the screened hybrid HSE06; DD-PBE0, an unscreened hybrid with a share of 1/ε∞ = 0.269 of exact exchange (with ε∞ from r²SCAN in our DFT code); the meta-GGA r²SCAN; or the GGA PBEsol. With less exact exchange a trapped carrier tends to spread further. The cell has 180 sites, on r²SCAN's lattice from our DFT code, with the Γ point alone, a cutoff of 400 eV and the PAW files Co_pv, Hf_sv, O and Si_GW. The starting structure and the spin came from an earlier search over sites, shapes and spins, in r²SCAN and HSE06 in our DFT code. HSE06 relaxed it at that spin, aiming at forces under 0.05 eV/Å. Each method was then made self-consistent at that one structure and spin, from HSE06's orbitals. The contact term includes VASP's perturbative term for the core's polarisation at Co and O, which VASP finds with a GGA's potential in every method. It leaves out the frozen core's polarisation at Hf and Si. No quadrupole coupling is given for Hf, as the field gradient there depends too much on the PAW file or on spin–orbit coupling. No zero-field splitting is given, since this method can't give one for spins on heavier atoms or on separate anions. The calculation is scalar-relativistic, with no spin–orbit coupling, and so has no g shift and no orbital term. It has no vibrations either. Nuclear spins, moments and abundances are from EasySpin's table, after Stone (IAEA INDC(NDS)-0658 and 0650).", "lab_check": "For transition-metal guests' own nuclei, the method missed its check against 28 measured couplings: HSE06's median error in a coupling's size was 39%, with 8 within 30%. DD-PBE0's was 39%, r²SCAN's 51% and PBEsol's 48%. Even the 16 d³ and d⁵ ions of V to Fe, which have little orbital moment, were all too small in size in HSE06, by 30 to 57%. The 5 d⁷ and d⁸ ions of Co, Ni and Cu, whose orbital term is left out, were all too large, by 15 to 216%. For nuclei other than transition-metal guests' own, the method passed its check against 73 measured couplings of 45 centres: HSE06's median error in a coupling's size was 7%, with 65 within 30%. DD-PBE0's was 7%, r²SCAN's 10% and PBEsol's 19%. HSE06's median error in 16 measured quadrupole couplings' sizes was 8%, and 58 of 71 centres had the point group of their source's model. Signs weren't checked, and many of the measured values were read from abstracts or from others' tables. Another 8 measured centres have no finished calculation.", "known_error": "In tests in HSE06 on a few centres, the largest coupling of the atom with the most spin changed by up to 7% in a cell twice as large (5 centres, in SiC, AlN, Si₃N₄ and HfO₂), by up to 3% with a higher cutoff and finer grids (9 centres), and by under 1% when relaxed further (10). In the first two of those tests, weaker couplings changed by up to 11% and 6%. All of those were at the Γ point. For five more centres in smaller cells of InGaZnO₄, In₂O₃ and ZnO, three of them at a mean-value point, the higher cutoff and finer grids changed none by over 4%. In narrower gaps the spin reaches further, and the errors are larger: for Se⁺ in Si, in PBEsol, 512 sites on a mesh changed the nearest Si's coupling by about 20%, and a weaker one by over a factor of two. Each PAW file was tested on a few small radicals or free ions, against all-electron X2C in PySCF in the same functional, with the coupling's operator by our own code. Each isotope below has VASP's error in a for the worst test with s-like spin, and for the worst with pure p or d spin, whose a comes from polarisation alone, where there was such a test. Those errors are percentages of the all-electron HSE06 value, and a positive one lies on the side away from zero. With p or d spin, much of r²SCAN's and PBEsol's difference from HSE06 in a is this error in the core's treatment, so b and the atoms' spins compare the functionals more fairly. The field gradients weren't tested in that way. Quadrupole couplings of B, Zn, Ga, Ge and In may be somewhat off. Searching 47 defects again, with three times the random moves, found a state that was over 0.1 eV lower at 5 of their 154 stable charges (3%), all in oxides.", "definitions": "Couplings are for H = S·A·I, with the state's whole spin S, and include the sign of the isotope's magnetic moment. The isotropic part a is the contact term. The axial part b is half of the dipolar principal value of largest size, so an axial tensor has a + 2b along its axis and a − b across it. At g = 2, 28.0 MHz splits a line by 1 mT. Vzz is the electric field gradient's principal value of largest size, and η is |Vxx − Vyy|/|Vzz|. In the methods other than HSE06, b and Vzz are from the principal values whose axes lie nearest to HSE06's. An atom's spin is the net spin, in electrons, of all the space that is nearer to it than to any other atom, so a vacancy's is shared among its neighbours. The parts by angular momentum are those within its PAW sphere, which misses much of a diffuse orbital and can take in some of a neighbour's. Places are in Å from the defect's middle. They and the axes are in the Cartesian frame of the primitive cell below. A small v is a vacancy.", "notes": ["Spin lies in the d shell of Co. Except in high-spin d⁵ and octahedral d³, the missing orbital term can change its couplings by up to a factor of three, or even their sign."], "structure_in_HSE06": {"in_words": "One Co lies on an 8-fold site of Hf, with 8 O at 2.03 to 2.64 Å.", "atoms_as_element_x_y_z_spin": ["Co 0.00 0.00 0.00 3.27", "O 2.03 0.00 0.15 0.09", "O -2.03 0.00 0.15 0.09", "O 0.00 -1.99 -0.59 0.10", "O 0.00 2.00 -0.59 0.10", "O 0.00 1.22 1.73 0.12", "O 0.00 -1.22 1.74 0.12", "O 1.28 0.00 -2.29 0.02", "O -1.29 0.00 -2.30 0.02", "Si 0.00 0.00 2.79 0.00"]}, "spin_on_all_atoms_by_element": {"HSE06": {"Co": 3.27, "Hf": 0.0, "O": 0.7, "Si": 0.02}, "DD-PBE0": {"Co": 3.29, "Hf": 0.0, "O": 0.69, "Si": 0.02}, "r²SCAN": {"Co": 3.14, "Hf": 0.0, "O": 0.83, "Si": 0.02}, "PBEsol": {"Co": 3.01, "Hf": 0.01, "O": 0.94, "Si": 0.03}}, "isotopes": {"⁵⁹Co": {"I": "7/2", "γ/2π_MHz/T": 10.077, "Q_barn": 0.42, "natural_abundance_percent": 100.0, "tests_on_radicals": {"with pure d spin": {"all_electron_a_in_HSE06_MHz": -307, "VASP's_error_percent": {"HSE06": 6, "r²SCAN": 34, "PBEsol": 7}}}}, "¹⁷O": {"I": "5/2", "γ/2π_MHz/T": -5.774, "Q_barn": -0.0256, "natural_abundance_percent": 0.038, "tests_on_radicals": {"with s-like spin": {"all_electron_a_in_HSE06_MHz": -275, "VASP's_error_percent": {"HSE06": 3, "r²SCAN": 15, "PBEsol": 6}}, "with pure p spin": {"all_electron_a_in_HSE06_MHz": -58.8, "VASP's_error_percent": {"HSE06": 5, "r²SCAN": 69, "PBEsol": 19}}, "VASP's_error_in_b_in_HSE06_percent": 2}}, "²⁹Si": {"I": "1/2", "γ/2π_MHz/T": -8.465, "natural_abundance_percent": 4.6832, "tests_on_radicals": {"with s-like spin": {"all_electron_a_in_HSE06_MHz": -416, "VASP's_error_percent": {"HSE06": 1, "r²SCAN": -5, "PBEsol": 2}}, "with pure p spin": {"all_electron_a_in_HSE06_MHz": -145, "VASP's_error_percent": {"HSE06": 3, "r²SCAN": -15, "PBEsol": 8}}, "VASP's_error_in_b_in_HSE06_percent": -1}}, "¹⁷⁷Hf": {"I": "7/2", "γ/2π_MHz/T": 1.728, "Q_barn": 3.37, "natural_abundance_percent": 18.6, "tests_on_radicals": {"with pure d spin": "none", "with s-like spin": {"all_electron_a_in_HSE06_MHz": 511, "VASP's_error_percent": {"HSE06": 10, "r²SCAN": 10, "PBEsol": 12}}, "VASP's_error_in_b_in_HSE06_percent": -7}}}, "about_the_shells": "No symmetry was imposed on the runs. The approximate point group has those of the crystal's operations that keep the nearby atoms within 0.07 Å (0.2 Å in a flexible network, if its bonds match), and the main spins and their couplings within 15%, in HSE06 or on a mesh if one was run. Spins and tensors are averaged over it, since the supercell and its k-point often have less symmetry than the defect. Where they split like nuclei by more than that, the group found is too low. A shell is the nuclei of one element that lie about as far from the defect's middle and whose principal values match within about 5% of the largest, by symmetry or by chance. Its values are their mean, and its place, neighbours and axis are those of one of them. Only the defect's own atoms, those with the most spin and the most strongly coupled are given, and none that lies nearly as close to the defect's image in the next cell. The values are for one frozen structure, whose spin can be gathered on fewer atoms than ESR finds. A real centre that hops or tunnels between like distortions shows their average, and one on another of the host's sites may differ.", "approximate_point_group": "C2v", "shells": [{"nucleus": "⁵⁹Co", "count": 1, "role": "the defect's own and the one with the most spin in HSE06", "place_Å": "0.00 0.00 0.00", "neighbours": "6 O at 2.03 to 2.12 Å", "spin_on_each_atom": {"HSE06": 3.272, "DD-PBE0": 3.291, "r²SCAN": 3.143, "PBEsol": 3.011}, "spin_in_its_sphere_in_HSE06": {"s": 0.003, "p": 0.005, "d": 3.232}, "isotropic_a_MHz": {"HSE06": -171, "DD-PBE0": -174, "r²SCAN": -143, "PBEsol": -130}, "core's_part_of_a_in_HSE06_MHz": -215, "axial_b_MHz": {"HSE06": 47.5, "DD-PBE0": 47.9, "r²SCAN": 41.7, "PBEsol": 41.3}, "principal_values_in_HSE06_MHz": [-224, -213, -76.1], "axis_of_b_in_HSE06": "0.00 1.00 0.00", "quadrupole_coupling_eQVzz/h_MHz": {"HSE06": 216, "DD-PBE0": 219, "r²SCAN": 186, "PBEsol": 183}, "η_in_HSE06": 0.27}, {"nucleus": "¹⁷O", "count": 2, "place_Å": "0.00 -1.99 -0.59", "from_the_nearest_atom_with_the_most_spin_Å": 2.07, "neighbours": "1 Si at 1.63 Å, 1 Co at 2.07 Å and 1 Hf at 2.23 Å", "spin_on_each_atom": {"HSE06": 0.098, "DD-PBE0": 0.096, "r²SCAN": 0.115, "PBEsol": 0.126}, "spin_in_its_sphere_in_HSE06": {"s": 0.011, "p": 0.082}, "isotropic_a_MHz": {"HSE06": -21.2, "DD-PBE0": -21.1, "r²SCAN": -23.5, "PBEsol": -21.9}, "core's_part_of_a_in_HSE06_MHz": 3.04, "axial_b_MHz": {"HSE06": -3.33, "DD-PBE0": -3.31, "r²SCAN": -3.49, "PBEsol": -3.2}, "principal_values_in_HSE06_MHz": [-27.8, -18.8, -16.9], "axis_of_b_in_HSE06": "0.00 0.98 0.21", "quadrupole_coupling_eQVzz/h_MHz": {"HSE06": -3.99, "DD-PBE0": -4.0, "r²SCAN": -3.79, "PBEsol": -3.64}, "η_in_HSE06": 0.86}, {"nucleus": "¹⁷O", "count": 2, "place_Å": "0.00 1.22 1.73", "from_the_nearest_atom_with_the_most_spin_Å": 2.12, "neighbours": "1 Si at 1.62 Å, 1 Hf at 2.10 Å and 1 Co at 2.12 Å", "spin_on_each_atom": {"HSE06": 0.123, "DD-PBE0": 0.121, "r²SCAN": 0.132, "PBEsol": 0.139}, "spin_in_its_sphere_in_HSE06": {"s": 0.007, "p": 0.107}, "isotropic_a_MHz": {"HSE06": -13.1, "DD-PBE0": -13.2, "r²SCAN": -14.5, "PBEsol": -12.3}, "core's_part_of_a_in_HSE06_MHz": 4.36, "axial_b_MHz": {"HSE06": -5.9, "DD-PBE0": -5.85, "r²SCAN": -6.1, "PBEsol": -5.98}, "principal_values_in_HSE06_MHz": [-24.9, -7.52, -6.93], "axis_of_b_in_HSE06": "0.00 0.55 0.83", "quadrupole_coupling_eQVzz/h_MHz": {"HSE06": 3.59, "DD-PBE0": 3.58, "r²SCAN": 3.36, "PBEsol": 3.35}, "η_in_HSE06": 0.3}, {"nucleus": "¹⁷O", "count": 2, "place_Å": "2.03 0.00 0.15", "from_the_nearest_atom_with_the_most_spin_Å": 2.03, "neighbours": "1 Si at 1.63 Å, 1 Co at 2.03 Å and 1 Hf at 2.23 Å", "spin_on_each_atom": {"HSE06": 0.085, "DD-PBE0": 0.083, "r²SCAN": 0.1, "PBEsol": 0.116}, "spin_in_its_sphere_in_HSE06": {"s": 0.008, "p": 0.072}, "isotropic_a_MHz": {"HSE06": -17.0, "DD-PBE0": -16.9, "r²SCAN": -18.1, "PBEsol": -17.2}, "core's_part_of_a_in_HSE06_MHz": 2.79, "axial_b_MHz": {"HSE06": -2.73, "DD-PBE0": -2.73, "r²SCAN": -2.56, "PBEsol": -2.38}, "principal_values_in_HSE06_MHz": [-22.4, -16.0, -12.5], "axis_of_b_in_HSE06": "1.00 0.00 0.01", "quadrupole_coupling_eQVzz/h_MHz": {"HSE06": 3.16, "DD-PBE0": 3.18, "r²SCAN": 2.72, "PBEsol": 2.55}, "η_in_HSE06": 0.98}, {"nucleus": "²⁹Si", "count": 2, "place_Å": "0.00 -3.18 -1.71", "from_the_nearest_atom_with_the_most_spin_Å": 3.61, "neighbours": "4 O at 1.63 to 1.64 Å", "spin_on_each_atom": {"HSE06": 0.007, "DD-PBE0": 0.006, "r²SCAN": 0.007, "PBEsol": 0.009}, "spin_in_its_sphere_in_HSE06": {"s": 0.002, "p": 0.005, "d": 0.003}, "isotropic_a_MHz": {"HSE06": -3.36, "DD-PBE0": -3.34, "r²SCAN": -3.84, "PBEsol": -4.51}, "axial_b_MHz": {"HSE06": -0.79, "DD-PBE0": -0.79, "r²SCAN": -0.83, "PBEsol": -0.85}, "principal_values_in_HSE06_MHz": [-4.95, -2.58, -2.56], "axis_of_b_in_HSE06": "0.00 0.76 0.65"}, {"nucleus": "²⁹Si", "count": 1, "place_Å": "0.00 0.00 2.79", "from_the_nearest_atom_with_the_most_spin_Å": 2.79, "neighbours": "4 O at 1.61 to 1.62 Å", "spin_on_each_atom": {"HSE06": 0.0, "DD-PBE0": 0.0, "r²SCAN": 0.0, "PBEsol": 0.003}, "spin_in_its_sphere_in_HSE06": {"s": -0.001, "p": 0.001, "d": -0.001}, "isotropic_a_MHz": {"HSE06": 2.9, "DD-PBE0": 2.9, "r²SCAN": 3.14, "PBEsol": 2.65}, "axial_b_MHz": {"HSE06": -0.57, "DD-PBE0": -0.57, "r²SCAN": -0.55, "PBEsol": -0.51}, "principal_values_in_HSE06_MHz": [3.87, 3.06, 1.76], "axis_of_b_in_HSE06": "0.00 0.00 1.00"}, {"nucleus": "¹⁷O", "count": 2, "place_Å": "-1.29 0.00 -2.30", "from_the_nearest_atom_with_the_most_spin_Å": 2.64, "neighbours": "1 Si at 1.59 Å and 1 Hf at 2.01 Å", "spin_on_each_atom": {"HSE06": 0.015, "DD-PBE0": 0.015, "r²SCAN": 0.022, "PBEsol": 0.03}, "spin_in_its_sphere_in_HSE06": {"s": 0.001, "p": 0.015}, "isotropic_a_MHz": {"HSE06": -1.01, "DD-PBE0": -1.0, "r²SCAN": -1.28, "PBEsol": -1.07}, "core's_part_of_a_in_HSE06_MHz": 0.6, "axial_b_MHz": {"HSE06": -1.22, "DD-PBE0": -1.19, "r²SCAN": -1.43, "PBEsol": -1.64}, "principal_values_in_HSE06_MHz": [-3.45, 0.22, 0.2], "axis_of_b_in_HSE06": "0.48 0.00 0.88", "quadrupole_coupling_eQVzz/h_MHz": {"HSE06": -3.44, "DD-PBE0": -3.44, "r²SCAN": -3.19, "PBEsol": -3.02}, "η_in_HSE06": 0.01}, {"nucleus": "¹⁷⁷Hf", "count": 2, "place_Å": "0.00 3.26 1.24", "from_the_nearest_atom_with_the_most_spin_Å": 3.49, "neighbours": "8 O at 2.10 to 2.28 Å", "spin_on_each_atom": {"HSE06": 0.002, "DD-PBE0": 0.001, "r²SCAN": 0.002, "PBEsol": 0.003}, "spin_in_its_sphere_in_HSE06": {"d": 0.002}, "isotropic_a_MHz": {"HSE06": -1.31, "DD-PBE0": -1.31, "r²SCAN": -1.49, "PBEsol": -1.13}, "axial_b_MHz": {"HSE06": -0.09, "DD-PBE0": -0.09, "r²SCAN": -0.08, "PBEsol": -0.1}, "principal_values_in_HSE06_MHz": [-1.49, -1.27, -1.18], "axis_of_b_in_HSE06": "1.00 0.00 0.00"}], "agreement_between_methods": {"about": "Each is against HSE06. The overlap is 1 − Σ|s − s′|/Σ(|s| + |s′|) over all atoms, and is 1 where their spins are the same. The counts and the mean are over the shells above that have a principal value of 5 MHz or more in HSE06, and the mean is of the changes' sizes, in the principal value whose axis lies nearest to that of HSE06's largest. DD-PBE0 has nearly HSE06's share of exact exchange in this host, so their agreement is little test.", "DD-PBE0": {"overlap_of_the_atoms'_spins": 1.0, "shells_with_the_same_sign_of_a": "4 of 4", "same_strongest_shell": true, "mean_change_in_the_largest_principal_value_percent": 1}, "r²SCAN": {"overlap_of_the_atoms'_spins": 0.97, "shells_with_the_same_sign_of_a": "4 of 4", "same_strongest_shell": true, "mean_change_in_the_largest_principal_value_percent": 9}, "PBEsol": {"overlap_of_the_atoms'_spins": 0.93, "shells_with_the_same_sign_of_a": "4 of 4", "same_strongest_shell": true, "mean_change_in_the_largest_principal_value_percent": 7}}, "host_crystal": {"space_group": "I4_1/amd", "primitive_cell_Å": ["3.2906 3.2906 2.9854", "-3.2906 -3.2906 2.9854", "3.2906 -3.2906 -2.9854"], "supercell_matrix": [[3, 1, 1], [-1, 0, 2], [-2, -3, -2]], "nearest_image_Å": 13.7}, "run_times": ["a rough start in PBEsol or PBEsol+U, an HSE06 relaxation, and the couplings in HSE06 and then in the three other methods, in VASP (180 atoms): 14,555 s on 16 vCPUs (Intel Xeon)."]}